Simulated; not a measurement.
{"formula": "Ba2SrIr", "space_group": "Immm", "property": "orbital make-up of the electronic states", "method": {"name": "r²SCAN+rVV10, with Löwdin's projections of the states", "program": "our DFT code", "known_error": "In our tests on 61 crystals, our DFT code and VASP agreed within 0.05 eV on a centre and 1 point on a share nine times in ten, but another choice of orbitals often changes a share by 10 to 60% of itself, and typically moves a centre by 0.1 eV, or by 0.3 for an early metal's d and 0.7 for a metal's p."}, "notes": ["Our DFT code projects the states on free atoms' orbitals, made orthogonal by Löwdin's method, and our own script averages over energy, so counts and shares are approximate.", "A shell's centre is the mean energy of the middle 80% of its filled states, over all its element's atoms, and its marks are the means around their 10% and 90% points. Its count includes its share of the bonds, so a formally empty shell has one too.", "Energies are from the Fermi level, and states are counted down to −12 eV, or −17 for Ba 5p. A shell may have gaps between its marks, so its centre is a mean and needn't be a level. Weight in a distant band can pull a mark far out, and the centre too.", "Densities of states are of both spins, and are converged to about 5%, except beside narrow peaks and in dips. Those at the Fermi level are averaged over about 0.1 eV, so beside a steep edge they take in its tail.", "The rest of the states lies in shells that aren't named, such as most elements' outer s, or in no orbital, as between the atoms. Most metals' empty p shells aren't projected on, so their neighbours' counts and shares take in part of that weight.", "The empty d shells of Ba and Sr are projected on for the shares, and not for the counts.", "The d shells of Ba and Sr are wide enough to take in part of the neighbours' states, so their weight at the Fermi level can be too high.", "These states are calculated without spin–orbit coupling, which would split Ba 5p and Ir 5d."], "structure": {"cell": {"a": 4.505, "b": 6.011, "c": 13.366}, "sites": [["Ba", "4i", 0, 0, 0.3511], ["Sr", "2a", 0, 0, 0], ["Ir", "2d", 0.5, 0, 0.5]], "relaxed_in": "r²SCAN+rVV10", "starting_structure": "a calculated one from the Alexandria database"}, "values": {"filled_shells": {"Ba 5p": {"electrons_per_atom": 6.0, "centre_eV": -13.86, "lower_mark_eV": -14.1, "upper_mark_eV": -13.7}, "Ir 5d": {"electrons_per_atom": 8.9, "centre_eV": -1.7, "lower_mark_eV": -2.1, "upper_mark_eV": -1.3}}, "states_at_the_fermi_level_per_eV_per_atom": 0.67, "mean_states_per_eV_per_atom_in_ranges_from_the_fermi_level": {"−1.5 to 0 eV": 0.81, "−0.3 to 0 eV": 0.5, "0 to 0.3 eV": 0.69, "0 to 1.5 eV": 0.85}, "shares_at_the_fermi_level_percent": {"Ba 5d": 50, "Sr 4d": 19, "Ir 5d": 4, "the rest": 27}, "states_at_the_fermi_level_per_eV_per_atom_of_its_element": {"Ba 5d": 0.67, "Sr 4d": 0.5, "Ir 5d": 0.12}}, "ground_state": {"method": "r²SCAN+rVV10", "program": "our DFT code", "energy_above_hull_meV_per_atom": 30, "magnetic_order": "none"}, "notes_on_the_results": {"notes": ["Within 1.5 eV of the Fermi level the density of states, per eV and atom and averaged over about 0.1 eV, is highest (2.40) at the lower end of that range. Within 1.5 eV of the Fermi level it is lowest (0.42) at −1.05 eV."]}, "run_times": {"this_property": ["Our DFT code, r²SCAN+rVV10 single point with density of states, 2 runs (4 atoms, 8×8×8 k-mesh, 15×15×15 k-mesh for the density of states): 25 to 27 s each on 16 vCPUs (AMD EPYC).", "Of these, the runs added for the analysis of the shells (methods run: r²SCAN+rVV10) used 6.7 vCPU-minutes.", "Of these, the runs added for the analysis of the Fermi level (methods run: r²SCAN+rVV10) used 7.2 vCPU-minutes.", "A calculation may also rest on runs that weren't added for it."]}}